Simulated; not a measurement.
{"formula": "Cu2Al2Te3Se", "space_group": "C2", "property": "point defect", "of": {"defect": "interstitial H"}, "method": {"name": "r²SCAN+rVV10 supercell at one k-point, searched from several starting structures in PBEsol, corrected for its size, and set against HSE06's band edges", "program": "VASP 6.6.1, with our DFT code for the band edges and the permittivity, and pydefect 0.10.1 for the correction", "known_error": "Hydrogen's levels were 0.07 eV from measured ones on average in eight semiconductors; formation energies were 0.5 eV off for Schottky and Frenkel pairs, nearly all in halides, and a like calculation of neutral oxygen vacancies was 0.8 eV off."}, "notes": ["Charges from +1 to −1 were calculated, in a supercell of 48 atoms whose images lie 11.0 Å apart. There, at one mean-value k-point, away from Γ, VASP relaxed twelve defect structures with PBEsol, and then, with r²SCAN+rVV10, the best at each charge that the defect held. A relaxation stops, often at its first step in the second functional, once it is predicted to gain under 4 meV more in the first or 8 meV in the second, and that gain is counted. One that runs out of steps may have up to 50 meV left. The size correction (after Kumagai and Oba) uses a static permittivity of 9.7 to 10.1 by axis.", "H₂ is taken as no richer than at 1000 K and 1 bar, and all else is at 0 K.", "Only its likeliest places were calculated, so a lower one may have been missed. Only the nearest neighbours are listed, so longer bonds may be left out.", "The remaining notes are on the crystal's structure and ground state.", "r²SCAN+rVV10 puts Cu's and Ag's filled d levels too high, so such a compound's gap is typically 0.6 to 1.1 eV too narrow, and can close."], "values": {"host_band_gap_eV": 2.05, "stable_charges": [1, -1], "transition_levels": [{"charges": "+1/-1", "above_valence_band_eV": 0.6, "below_conduction_band_eV": 1.45}], "formation_energy_with_fermi_level_at_valence_band_top_eV": {"+1": 1.28, "0": 2.02, "-1": 2.47}, "formation_energy_with_fermi_level_in_mid_gap_eV": 1.45, "growth_for_these_energies": {"favours_the_defect": "most", "chemical_potentials_from_elements_at_0_K_eV": {"H": -0.71}, "in_equilibrium_with": ["H₂ gas at 1000 K and 1 bar"]}, "capture_of_a_carrier": {"charge_before": 1, "captures": "electron", "zero_phonon_line_eV": 1.3, "relaxation_energy_eV": 1.28, "mean_phonon_energy_meV": null, "huang_rhys_factor": null, "classical_barrier_to_nonradiative_capture_eV": null, "emission_peak_if_radiative_eV": null, "emission_width_at_300_K_eV": null}}, "structure": {"cell": {"a": 13.076, "b": 5.901, "c": 5.909, "beta": 116.39}, "sites": [["Cu", "4c", 0.1195, 0, 0.8569], ["Al", "4c", 0.1204, 0.474, 0.3827], ["Te", "2a", 0, 0.7421, 0], ["Te", "4c", 0.2498, 0.7359, 0.7594], ["Se", "2b", 0, 0.236, 0.5]], "relaxed_in": "r²SCAN+rVV10", "starting_structure": "a calculated one from the Open Quantum Materials Database"}, "ground_state": {"method": "r²SCAN+rVV10", "program": "our DFT code", "energy_above_hull_meV_per_atom": 13, "magnetic_order": "none"}, "notes_on_the_results": {"notes": ["Aligned by the mean electrostatic potential, HSE06's valence-band top lies 0.53 eV below r²SCAN+rVV10's, and its conduction-band bottom 0.10 eV above r²SCAN+rVV10's, whose gap is 1.42 eV with the supercell's settings. These values leave out spin–orbit coupling, which narrows the ground state's gap by 0.10 eV. Unless it is said below, a deep level stays put while those edges move, so its depth changes by that edge's shift.", "The level (+1/−1) takes more than one electron at once (negative U), and there the charge 0 lies 0.15 eV higher.", "At a charge of +1, it has 1 Cu at 1.60 Å and 1 Te at 1.76 Å. At a charge of −1, it has 2 Al at 1.80 Å.", "At a charge of +1 the defect can capture an electron from the conduction-band bottom, which frees 1.30 eV. The atoms then rearrange, by 14.5 amu^½ Å in mass-weighted distance, and give 1.28 eV to phonons, so the emission peaks at 0.02 eV. Of that relaxation, 0.03 eV is the correction for the cell's size, mostly for the ions' polarisation beyond it. The motion and its forces are only those within the cell. An atom moves by 1.5 Å or more, so that distance is too long if a like site lies nearer. By the forces that set off that motion, the phonons' mean energy is 63 meV, and so the Huang–Rhys factor is 20. That makes the band 0.67 eV wide at half its height in the cold, and 0.73 eV at 300 K. The two states' parabolas cross 0.00 eV up, which is the classical barrier to capture without light. Any error in HSE06's gap passes into these energies. This capture is at the level (+1/0), 0.74 eV above the valence-band top and 1.30 eV below the conduction-band bottom. That isn't among the levels above, since the state at a charge of 0 misses being stable by 0.15 eV where it comes nearest. In that state, with one unpaired electron and 40% of the atoms' spin on two Cu, it has 2 Cu at 1.58 to 1.83 Å, and one Cu atom has moved 1.5 Å towards it. One pair of parabolas doesn't describe so long a move, so the phonons' energy, the Huang–Rhys factor and the barrier can't be trusted. By these energies so much of what the capture frees goes to phonons that it would hardly give light, so its peak and width are only for information. In our tests in GaN, this method's emission peaks were 0.15 to 0.9 eV too low."]}, "run_times": {"this_property": ["Our DFT code, r²SCAN single point, 2 runs (8 atoms): 12 s (48 k-points) and 21 s (200 k-points) on 4 vCPUs (AMD EPYC).", "Our DFT code, r²SCAN single point with band energies, 3 runs (8 atoms): from 11 s (48 k-points, bands at 20 k-points) to 24 s (48 k-points, bands at 106 k-points) on 4 vCPUs (AMD EPYC), summing to 57 s.", "Our DFT code, HSE06 single point with band energies (8 atoms, 75 k-points, bands at 3 k-points): 2.0 min on 16 vCPUs (AMD EPYC).", "Our DFT code, r²SCAN DFPT Γ-point phonons, permittivity and Born charges with their ground state (8 atoms, 128 k-points, further k-points of its own for the field's response): 1.7 min on 16 vCPUs (AMD EPYC).", "pydefect, finite-size charge corrections, 13 runs: 2 to 3 s each on 4 vCPUs, summing to 37 s.", "Its runs, timed or not, include those on the perfect crystal, and any on an element, but not those behind its hull of competing phases."]}}